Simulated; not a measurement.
{"what": "the Ga 2p and O 1s XPS lines at a defect", "defect": "a dangling bond on Ga, backed by two As and one O", "place": "0.5 Å into the GaAs from interface 2, the lower cation-terminated (001) face of GaAs under Al₂O₃", "stack": "Al₂O₃ on Ga-terminated GaAs(001)", "series": ["XPS lines: the dangling bonds of one stack, in a stack of Al₂O₃ on Ga-terminated GaAs(001)"], "model": "The clean cell has 257 atoms and is 11.3 × 11.3 Å in the plane. It repeats 18 Å of GaAs and 13 Å of amorphous Al₂O₃, with no vacuum. The cell is a periodic stack of 18 Å of GaAs(001), at its own r²SCAN lattice in the plane, and 13 Å of amorphous Al₂O₃, of about 3.2 g/cm³. The channel's two faces have 31 Ga–O and 2 Ga–H bonds. The film has just enough oxygen to close every shell. The learned potentials NEP89 and PET-MAD melted the film and cooled it over about 140 ps, with restraints that kept the faces' chosen bonds, the layers and a small dipole, and kept it from crystallising. It was chosen from several such quenches for a clean gap and a weak field in the channel, in r²SCAN. r²SCAN made and undid 24 defects in it, to let it settle, and relaxed its atoms and its period. A real interface has many local structures, and this is only one model.", "method": "XPS binding energies by ΔSCF in VASP 6.6.1, with plane waves to 420 eV and PAW potentials, in the screened hybrid HSE06, the meta-GGA r²SCAN and the GGA PBEsol, each self-consistent. A binding energy is the total energy with one core electron taken from one atom, less the ground state's, with the atoms held. The valence electrons relax about the hole. The hole is spherical and has no spin, and the other core electrons are frozen, so there are no multiplets, spin–orbit splittings, satellites or widths. The structures were relaxed beforehand in our DFT code's HSE06. The runs have the one k-point (¼, ¼, ¼). The electron leaves the cell, and the hole's periodic images are removed by this study's own solution of Komsa and Pasquarello's model, with the layers' calculated optical permittivities. That leaves a lone hole at its nearest interface, with the thick layer on each side going on for ever, and with any layer of under 8.5 Å between them as it is. No layer has free carriers. The defect has the lowest form that a search found near its site, from starts that were built by rule or proposed by learned potentials. It's named as it was built, and its bonds show what it became. Only a few of the added and near atoms have a hole. Most near ones were picked for a bond to an added atom or for the largest change of their potential in our DFT code, so they aren't typical. Each charge has the spin that a search for lower electronic states found in our DFT code, and keeps it with the hole. Of the charges that stayed at the defect, those given are up to three that HSE06 has lowest as the Fermi level crosses the gap of GaAs, with the one at its top, and the neutral one of a bare O vacancy. None under −4 was tried, and those over +4 only for some impurities and added protons. The defect's own images are removed by that model too, with static permittivities, and its cell is lined up with the clean stack at the far atoms. The PAW files are Al_GW, As_GW, Ga_d, H and O. VASP's warning from BRMIX comes once, as a charged cell's run starts from neutral atoms' densities, and is harmless there. Where mixing didn't settle, a run went on by direct minimisation, and any error from FEXCP is that first try's.", "known_errors": "Against measurements, this study's HSE06 values (r²SCAN's at metals) were off on average by 0.32 eV (28.4%) in 55 shifts of atoms at interfaces or defects (with the right sign in 50 of the 51 of 0.3 eV or more), 0.33 eV (12.1%) in 16 shifts between layers (with the right sign in 16 of the 16 of 0.3 eV or more) and 0.42 eV (42% of a typical shift of 1 eV) in 38 lines counted from another element's or from a metal's Fermi level. Our marks are 25% with nine right signs in ten for each of the first two groups, and 0.5 eV for the third. By those, the first misses. Without GeO₂'s values, whose miss led us to change Ge's PAW file, the first group was 0.29 eV (26.6%) off, and the first misses. 49 more measured values have no calculated one. A measured peak's assignment to a bonding is itself often inferred, and some were measured on another shell, as Ga's and Ge's 3d. Of the shifts in the first two groups, Ga's 6 were 0.39 eV (55%) off, too small; O's 12 were 0.50 eV (32.1%) off. As a test of the frozen core, HSE06's shifts between gas molecules were set against all-electron ΔSCF in PySCF: Ga 2p was, on average over 2 shifts, 0.08 eV (5%) too large; O 1s was, on average over 15 shifts, 0.02 eV (1%) off. In r²SCAN, a cell of twice the area moved six shifts in three clean stacks by up to 0.04 eV (4% of a shift of 1 eV), and a 4 × 4 mesh of k-points by up to 0.01. A shift between two layers includes this model's interface dipole. Its error can only be judged from the band offsets, which have the functional's own error too. In our DFT code's HSE06 its barrier for holes from GaAs into amorphous Al₂O₃, as a mean over its interfaces, is 0.04 eV (1%) under the median of 3 laboratories' measurements, which span 0.7 eV. Over this study's defects the size checks average 0.02, 0.03 and 0.07 eV at charges 0, ±1 and ±2 (about 9, 3 and 6% of the initial-state changes), though far-reaching forms have none. At ±3 and ±4, where few have one, the correction for the defect's images averages 0.4 eV (25%). No higher charge has one, so those are the least sure. ", "notes": ["An unpaired electron splits the lines of the atoms that it lies on, and the values are of the mean.", "No value is given where the hole pulls an empty level under the filled ones, and draws electrons into it, which sudden photoemission need not do. That is so in PBEsol for Ga1 in charge +1, and in r²SCAN and PBEsol for Ga1 in charge 0.", "No value is given where it wasn't run, as r²SCAN's hole had drawn electrons into an empty level. That is so in HSE06 for Ga1 in charge 0."], "conventions": "A shift is positive where the binding energy is higher, and counts from a layer's mean line in the clean stack: Ga 2p from that of the GaAs and O 1s from that of the amorphous Al₂O₃. A mean line is that of the layer's regular inner atoms, with their mean initial state and the mean screening of up to three of them. A shift's initial-state part is that of the core's Kohn–Sham level in the ground state, and its final-state part is the rest, which comes from how the hole is screened. Each binding energy is calculated as a difference from the same line in a gas, and put on an absolute scale by the measured O 1s at 539.9 eV in H₂O (as given in Huang, J. Chem. Theory Comput., 20, 7990, 2024). A shift uses no measured value. The valence edge of GaAs is its bulk's, at the layer's middle in the clean stack, in each functional's own bands, and a crystal's includes spin–orbit coupling. Its distance from this cell's last filled level is our DFT code's, with r²SCAN's for PBEsol. A measurement from the Fermi level is higher by that level's height over the edge. An IAO charge is an atom's charge in our DFT code's intrinsic atomic orbitals, in HSE06, without the hole. Atoms keep their numbers in the clean stack. A depth counts from the plane that divides two layers, which an interface's own atoms can lie on either side of. Interface 1 is the upper cation-terminated (001) face of GaAs under Al₂O₃. Interface 2 is the lower cation-terminated (001) face of GaAs under Al₂O₃. Added atoms follow the last. A change is an atom's binding energy with the defect, less its own in the clean stack. Places in Å count from the defect's centre, with z across the layers. A size check is what a cell of twice the area, relaxed again, would add to a line's initial-state part, going by the potential at that atom in our DFT code's HSE06. The values don't include it.", "mean_lines_of_the_clean_stack": [{"line": "Ga 2p", "layer": "GaAs", "inner_atoms": 40, "of_which_a_hole_counts_in_the_mean": 1, "shift_eV": "the zero", "Ga 2p binding energy from the valence edge of GaAs, less that of gaseous GaCl₃ from the vacuum, eV": {"HSE06": -9.63, "r²SCAN": -9.4, "PBEsol": -9.11}, "standard_deviation_of_their_initial_state_shifts_in_PBEsol_eV": 0.05, "slope_of_the_layer's_initial_state_shifts_along_z_in_PBEsol_eV_per_nm": -0.04, "part of the line that is screening by the other layers, in the continuum model, eV": 0.02}, {"line": "O 1s", "layer": "amorphous Al₂O₃", "inner_atoms": 54, "of_which_a_hole_counts_in_the_mean": 3, "shift_eV": "the zero", "O 1s binding energy from the valence edge of GaAs, eV": {"HSE06": 531.19, "r²SCAN": 531.46, "PBEsol": 531.67}, "standard_deviation_of_their_initial_state_shifts_in_PBEsol_eV": 0.45, "slope_of_the_layer's_initial_state_shifts_along_z_in_PBEsol_eV_per_nm": 0.04, "part of the line that is screening by the other layers, in the continuum model, eV": -0.14}], "the_same_atoms_in_the_clean_stack": [{"atom": "Ga1", "place": "0.5 Å into the GaAs from interface 2", "bonds_angstrom": {"H121": 1.558, "O117": 1.892, "As16": 2.439, "As9": 2.454}, "iao_charge": 0.39, "Ga 2p shift, eV": {"HSE06": 0.03, "r²SCAN": 0.05, "PBEsol": 0.0}, "parts_of_PBEsol's_shift_eV": {"initial_state": -0.42, "final_state": 0.42}}, {"atom": "O117", "place": "0.3 Å into the amorphous Al₂O₃ from interface 2", "bonds_angstrom": {"Al238": 1.813, "Ga1": 1.892, "Ga4": 1.909}, "bond_angles_degrees": [111, 116, 130], "iao_charge": -0.81, "O 1s shift, eV": {"HSE06": -1.04, "r²SCAN": -1.07, "PBEsol": -1.02}, "parts_of_PBEsol's_shift_eV": {"initial_state": 0.09, "final_state": -1.11}}], "with_the_defect": [{"charge": "+1", "net_spin_moment_mu_B": 0, "Fermi levels at which our DFT code's HSE06 has it lowest of the charges that stayed at the defect, in eV over the valence edge of GaAs where that layer comes nearest, in a gap of 1.25 eV": [0.0, 0.86], "place": "0.9 Å into the GaAs from interface 2", "atoms_with_a_hole": [{"atom": "Ga1", "which": "0.0 Å from the defect's centre", "place": "0.9 Å into the GaAs from interface 2", "bonds_angstrom": {"O117": 1.822, "As16": 2.372, "As9": 2.378}, "bond_angles_degrees": [115, 116, 124], "iao_charge": 0.59, "Ga 2p shift, eV": {"HSE06": 1.22, "r²SCAN": 1.0}, "change_eV": {"HSE06": 1.19, "r²SCAN": 0.96}, "size_check_eV": 0.01}, {"atom": "O117", "which": "1.8 Å from the defect's centre", "place": "0.3 Å into the amorphous Al₂O₃ from interface 2", "bonds_angstrom": {"Ga1": 1.822, "Al238": 1.84, "Ga4": 1.969}, "bond_angles_degrees": [110, 117, 130], "iao_charge": -0.79, "O 1s shift, eV": {"HSE06": -0.37, "r²SCAN": -0.45, "PBEsol": -0.48}, "parts_of_PBEsol's_shift_eV": {"initial_state": 0.81, "final_state": -1.29}, "change_eV": {"HSE06": 0.66, "r²SCAN": 0.61, "PBEsol": 0.54}, "parts_of_PBEsol's_change_eV": {"initial_state": 0.72, "final_state": -0.18}, "size_check_eV": 0.0}], "near_atoms_angstrom": {"Ga1": [0.0, 0.0, 0.0], "O117": [0.89, -1.05, -1.2], "As16": [-1.88, -0.99, 1.05], "As9": [1.02, 1.76, 1.23], "Ga4": [2.28, -2.24, -0.47], "Al238": [1.13, -0.84, -3.01], "Ga19": [-0.38, -2.49, 2.37], "Ga18": [2.46, 0.34, 2.6], "O220": [-0.62, -1.5, -3.38], "O249": [2.72, 0.09, -2.64], "Ga8": [-3.06, -2.34, -0.59], "O183": [0.35, 0.71, -3.82], "As12": [3.76, -0.94, 0.99], "As11": [0.9, -3.86, 0.76], "Ga17": [-0.51, 3.35, 2.31], "As27": [0.97, -1.07, 3.88], "O128": [-3.21, -1.36, -2.22]}, "PBEsol's initial-state changes of the near atoms' lines, with no hole, eV": {"Ga1 2p": 1.15, "O117 1s": 0.72, "As16 3d": 0.53, "As9 3d": 0.57, "Ga4 2p": 0.4, "Al238 2p": 0.37, "Ga19 2p": 0.33, "Ga18 2p": 0.34, "O220 1s": 0.24, "O249 1s": 0.23, "Ga8 2p": 0.3, "O183 1s": 0.3, "As12 3d": 0.26, "As11 3d": 0.26, "Ga17 2p": 0.29, "As27 3d": 0.26, "O128 1s": 0.25}}, {"charge": "0", "net_spin_moment_mu_B": 1, "hirshfeld_spins_in_dft's_HSE06": {"Ga1": 0.47}, "Fermi levels at which our DFT code's HSE06 has it lowest of the charges that stayed at the defect, in eV over the valence edge of GaAs where that layer comes nearest, in a gap of 1.25 eV": [0.87, 1.05], "place": "0.5 Å into the GaAs from interface 2", "atoms_with_a_hole": [{"atom": "Ga1", "which": "0.0 Å from the defect's centre", "place": "0.5 Å into the GaAs from interface 2", "bonds_angstrom": {"O117": 1.912, "As16": 2.472, "As9": 2.49}, "bond_angles_degrees": [101, 105, 113], "iao_charge": 0.29, "size_check_eV": 0.0}, {"atom": "O117", "which": "1.9 Å from the defect's centre", "place": "0.3 Å into the amorphous Al₂O₃ from interface 2", "bonds_angstrom": {"Al238": 1.807, "Ga4": 1.91, "Ga1": 1.912}, "bond_angles_degrees": [111, 113, 132], "iao_charge": -0.8, "O 1s shift, eV": {"HSE06": -1.23, "r²SCAN": -1.26, "PBEsol": -1.21}, "parts_of_PBEsol's_shift_eV": {"initial_state": 0.08, "final_state": -1.29}, "change_eV": {"HSE06": -0.19, "r²SCAN": -0.19, "PBEsol": -0.19}, "parts_of_PBEsol's_change_eV": {"initial_state": -0.01, "final_state": -0.18}, "size_check_eV": 0.0}], "near_atoms_angstrom": {"Ga1": [0.0, 0.0, 0.0], "O117": [1.11, -1.35, -0.77], "As16": [-1.56, -1.21, 1.48], "As9": [1.22, 1.41, 1.66], "Al238": [1.36, -1.13, -2.55], "O220": [-0.38, -1.79, -2.96], "Ga4": [2.47, -2.46, -0.02], "O183": [0.61, 0.42, -3.41], "O249": [2.96, -0.19, -2.18], "Ga8": [-2.78, -2.59, -0.09], "O128": [-2.97, -1.64, -1.76], "O126": [-3.07, 1.7, -1.58], "Ga19": [-0.15, -2.74, 2.8], "Al166": [3.07, 1.57, -1.93], "O173": [1.8, 2.7, -2.35], "Al184": [-0.86, -0.4, -3.91], "Ga18": [2.67, 0.08, 3.04]}, "PBEsol's initial-state changes of the near atoms' lines, with no hole, eV": {"Ga1 2p": -0.03, "O117 1s": -0.01, "As16 3d": 0.03, "As9 3d": 0.04, "Al238 2p": 0.0, "O220 1s": 0.01, "Ga4 2p": 0.0, "O183 1s": 0.08, "O249 1s": 0.01, "Ga8 2p": 0.0, "O128 1s": 0.01, "O126 1s": 0.04, "Ga19 2p": 0.01, "Al166 2p": 0.01, "O173 1s": 0.02, "Al184 2p": 0.01, "Ga18 2p": 0.01}}, {"charge": "−1", "net_spin_moment_mu_B": 0, "Fermi levels at which our DFT code's HSE06 has it lowest of the charges that stayed at the defect, in eV over the valence edge of GaAs where that layer comes nearest, in a gap of 1.25 eV": [1.05, 1.25], "place": "0.1 Å into the GaAs from interface 2", "atoms_with_a_hole": [{"atom": "Ga1", "which": "0.0 Å from the defect's centre", "place": "0.1 Å into the GaAs from interface 2", "bonds_angstrom": {"O117": 2.077, "As16": 2.621, "As9": 2.66}, "bond_angles_degrees": [87, 93, 100], "iao_charge": 0.08, "Ga 2p shift, eV": {"HSE06": -1.08, "r²SCAN": -1.06, "PBEsol": -0.92}, "parts_of_PBEsol's_shift_eV": {"initial_state": -1.4, "final_state": 0.48}, "change_eV": {"HSE06": -1.11, "r²SCAN": -1.11, "PBEsol": -0.92}, "parts_of_PBEsol's_change_eV": {"initial_state": -0.98, "final_state": 0.06}, "size_check_eV": -0.03}, {"atom": "O117", "which": "2.1 Å from the defect's centre", "place": "0.4 Å into the amorphous Al₂O₃ from interface 2", "bonds_angstrom": {"Al238": 1.778, "Ga4": 1.871, "Ga1": 2.077}, "bond_angles_degrees": [101, 111, 141], "iao_charge": -0.82, "O 1s shift, eV": {"HSE06": -2.12, "r²SCAN": -2.1, "PBEsol": -1.96}, "parts_of_PBEsol's_shift_eV": {"initial_state": -0.67, "final_state": -1.29}, "change_eV": {"HSE06": -1.08, "r²SCAN": -1.04, "PBEsol": -0.94}, "parts_of_PBEsol's_change_eV": {"initial_state": -0.77, "final_state": -0.17}, "size_check_eV": -0.02}], "near_atoms_angstrom": {"Ga1": [0.0, 0.0, 0.0], "O117": [1.26, -1.59, -0.43], "As16": [-1.3, -1.33, 1.84], "As9": [1.34, 1.14, 1.99], "Al238": [1.55, -1.36, -2.17], "O183": [0.85, 0.19, -3.11], "O220": [-0.2, -2.01, -2.63], "O126": [-2.94, 1.5, -1.21], "O128": [-2.78, -1.84, -1.37], "O249": [3.14, -0.4, -1.78], "Al184": [-0.66, -0.59, -3.53], "Ga4": [2.62, -2.63, 0.34], "O173": [1.99, 2.5, -1.97], "Ga8": [-2.54, -2.75, 0.33], "Al166": [3.24, 1.35, -1.52], "O232": [-2.12, 0.35, -3.29], "Al243": [0.99, 1.94, -3.3]}, "PBEsol's initial-state changes of the near atoms' lines, with no hole, eV": {"Ga1 2p": -0.98, "O117 1s": -0.77, "As16 3d": -0.46, "As9 3d": -0.48, "Al238 2p": -0.38, "O183 1s": -0.17, "O220 1s": -0.19, "O126 1s": -0.19, "O128 1s": -0.22, "O249 1s": -0.19, "Al184 2p": -0.22, "Ga4 2p": -0.36, "O173 1s": -0.15, "Ga8 2p": -0.27, "Al166 2p": -0.14, "O232 1s": -0.2, "Al243 2p": -0.14}}], "agreement_of_the_functionals_on_the_changes": {"margin": 0.1, "all methods": {"on_each_atom's_sign": {"agree": 5, "disagree": 0}, "on_each_pair's_order": {"agree": 9, "disagree": 0, "too_close_to_tell": 1}}, "r²SCAN against HSE06": {"on_each_atom's_sign": {"agree": 5, "disagree": 0}, "on_each_pair's_order": {"agree": 9, "disagree": 0, "too_close_to_tell": 1}, "mean_difference": -0.048, "mean_absolute_difference_as_percent_of_the_mean_size": 7.6, "mean_absolute_difference_in_changes_between_atoms_as_percent_of_their_mean_size": 9.3}, "PBEsol against HSE06": {"on_each_atom's_sign": {"agree": 4, "disagree": 0}, "on_each_pair's_order": {"agree": 5, "disagree": 0, "too_close_to_tell": 1}, "mean_difference": 0.0525, "mean_absolute_difference_as_percent_of_the_mean_size": 14.8, "mean_absolute_difference_in_changes_between_atoms_as_percent_of_their_mean_size": 17.3}}, "median minutes for one hole on 32 CPUs, with each functional starting from the last one's orbitals": {"PBEsol": 6.0, "r²SCAN": 6.8, "HSE06": 44.9}, "run_times": ["single points of the ground state in VASP, in PBEsol, then r²SCAN, then HSE06, 4 runs (256 to 257 atoms): 3,948 to 8,280 s each on 32 vCPUs (AMD EPYC, Intel Xeon).", "single points with a core hole in VASP, in PBEsol, then r²SCAN, then HSE06, 11 runs (256 to 257 atoms): 2,431 to 8,798 s each on 32 vCPUs (AMD EPYC, Intel Xeon).", "single points with a core hole in VASP, in PBEsol, then r²SCAN, 2 runs (256 atoms): 1,365 to 2,012 s each on 32 vCPUs (AMD EPYC).", "single points with a core hole and no empty bands in VASP, from PBEsol's ground state, in PBEsol (256 atoms): 715 s on 32 vCPUs (AMD EPYC)."]}